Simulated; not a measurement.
{"formula": "Tl3PrY2Te6", "space_group": "C2/m", "property": "refractive index and optical absorption", "method": {"name": "r²SCAN+rVV10 by independent particles, moved to HSE06's gap, without excitons, local fields, phonons or spin–orbit coupling", "program": "our DFT code", "known_error": "We have no test with 4f electrons held in the core, and in our tests on 54 other crystals with direct gaps over 1.2 eV, it missed the refractive index measured below the gap by 3% on average."}, "notes": ["If p, d or f levels of Tl and Te form a band edge, spin–orbit coupling mixes them, which can brighten a weak or forbidden transition, though not one that parity forbids. The 4f electrons of Pr are held in the core, so every transition from or to them is missing, and the real crystal can absorb light below these onsets.", "The onsets share the error of HSE06's gap. In our tests on six semiconductors with 4f electrons in the core, HSE06's gap was narrower than the measured one, mostly an edge of absorption, by 0.35 eV on average and by up to 0.6.", "Coordinates of k are in the reciprocal axes of the conventional cell.", "The remaining notes are on the crystal's structure and ground state.", "Pr is calculated as trivalent, with its 4f electrons held in the core, so their moment and levels are left out. Its PAW file is pslibrary's, regenerated with an added f projector that was set by agreement with VASP.", "Without spin–orbit coupling, a narrow gap in r²SCAN+rVV10 of a compound of Sb, Te, Hg or Tl can be too wide as well as too narrow.", "With spin–orbit coupling a gap in r²SCAN+rVV10 is usually too narrow, so it needn't be nearer the real one than the gap without.", "The ground state's values with spin–orbit coupling are our DFT code's without it, plus the changes that VASP finds in r²SCAN, since our DFT code can't add it with our PAW files that hold 4f electrons in the core."], "caution": "Some of these results are doubtful; see the notes after them.", "values": {"refractive_index_at_long_wavelengths": 2.99, "electronic_permittivity": 8.95, "refractive_index_at_589_nm": 3.51, "refractive_index_at_589_nm_by_polarisation": {"along b": 3.5, "along a": 3.5, "perpendicular to the ab plane": 3.55}, "birefringence_at_long_wavelengths": 0.053, "birefringence_at_589_nm": 0.054, "abbe_number": null, "onset_of_direct_absorption_at_1_per_μm_eV": 2.26, "onset_above_band_gap_eV": 1.28, "onset_of_direct_absorption_at_10_per_μm_eV": 2.77, "direct_absorption_at_589_nm_per_μm": 0.12, "efficiency_of_an_ideal_solar_cell_0.5_μm_thick_by_direct_absorption_percent": 6.2}, "structure": {"cell": {"a": 7.734, "b": 13.391, "c": 8.481, "beta": 107.69}, "sites": [["Tl", "2a", 0, 0, 0], ["Tl", "4g", 0, 0.3367, 0], ["Pr", "2d", 0, 0.5, 0.5], ["Y", "4h", 0, 0.1672, 0.5], ["Te", "4i", 0.2295, 0, 0.7169], ["Te", "8j", 0.2446, 0.3288, 0.7199]], "relaxed_in": "r²SCAN+rVV10", "starting_structure": "a calculated one from the Alexandria database"}, "ground_state": {"method": "r²SCAN+rVV10", "program": "our DFT code", "energy_above_hull_meV_per_atom": 3, "magnetic_order_without_4f_moments": "none"}, "notes_on_the_results": {"notes": ["Every transition is moved up by 0.24 eV, which makes the least direct gap 1.69 eV, as in HSE06. The band gap in HSE06 is 0.98 eV, and without phonons nothing is absorbed between the two.", "The transition across r²SCAN+rVV10's least direct gap, at the zone-boundary point k = (0, 0, 0.5), is forbidden or nearly so: its Kane energy 2|p|²/m is under 0.01 eV. The first transition at that point whose mean Kane energy is 1 eV or more lies 1.00 eV higher.", "Direct absorption that is under 1 per μm, but can still matter in a thick piece, begins at the least direct gap of 1.69 eV.", "The polarisations' onsets lie close together: their spread, from where one reaches 1 per μm to where all do, is 0.03 eV.", "Up to 9 eV, the mean ε₂, smoothed by 0.1 eV, has peaks of 13 at 3.1 eV and 19 at 4.3 eV.", "Light of 589 nm lies above the direct gap, so the index there is the real part of a complex one, which we haven't tested and which can change fast with the wavelength. The mean index rises by 0.5573 from 656 to 486 nm, for an Abbe number of 4.5, which doesn't count, since the crystal absorbs at or near those wavelengths.", "Sunlight (AM1.5G) offers 49.3 mA/cm² above the band gap of 0.98 eV, of which a film 500 nm thick on a mirror, with no reflection at its front, absorbs 10.3 by direct transitions. With only the radiative loss of a perfect absorber with that gap, a film's efficiency would be 6.2%. With so indirect a gap a real film also absorbs with a phonon's help, as silicon does, and could be far more efficient.", "Spin–orbit coupling, which is left out, narrows the least direct gap by an estimated 0.20 eV, and may move the onsets by as much. The absorption at 589 nm could then be much stronger.", "The remaining notes are on the crystal's structure and ground state.", "The ground state's band edges weren't searched for again with spin–orbit coupling, so its gap with that may be too wide."]}, "run_times": {"this_property": ["Our DFT code, HSE06 single point with band energies (12 atoms, 36 k-points, bands at 5 k-points): 2.3 min on 32 vCPUs (Intel Xeon).", "Our DFT code, r²SCAN+rVV10 single point with independent-particle optics (12 atoms, 100 k-points, 171 bands, k·p interpolation between the k-points): 2.4 min on 16 vCPUs (Intel Xeon).", "Our DFT code, r²SCAN+rVV10 single point with independent-particle optics (12 atoms, 100 k-points, 1 k-point for the optics, 36 empty bands): 29 s on 16 vCPUs (Intel Xeon).", "Together these used 2.0 vCPU-hours."]}}